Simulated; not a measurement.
{"formula": "Bi2ZnF8", "space_group": "C2/m", "property": "electric field gradients and quadrupole couplings", "method": {"name": "r²SCAN", "program": "dft", "known_error": "In our tests on 74 crystals, 83 quadrupole couplings of various elements lay typically 10% from the measured ones, and within 25% four times in five, though small ones can be far off."}, "notes": ["The gradients are for atoms at rest. Vzz is the tensor's principal value of largest size. A coupling is the size of eQVzz/h, for the isotope's tabulated quadrupole moment Q (Stone, IAEA, INDC(NDS)-0833, 2021, and for Bi arXiv:2503.19488). A site's number counts its element's sites in the structure's order. The gradients are calculated with harder PAW data than usual, which can change the gradients at elements other than Bi by about a tenth.", "Spin–orbit coupling is left out, which can move the gradients at and beside Bi. In our tests it moved some heavy elements' by next to nothing, and Bi's in Bi₂Se₃ by over half.", "The remaining notes are on the crystal's structure and ground state.", "Without spin–orbit coupling, the gap in r²SCAN of a compound of Pb, Bi or Po can be far wider than the real one, as it is in PbTe and Bi₂Te₃.", "With spin–orbit coupling a gap in r²SCAN is usually too narrow, so it needn't be nearer the real one than the gap without."], "caution": "Some of these results are doubtful; see the notes after them.", "structure": {"cell": {"a": 9.821, "b": 7.3, "c": 4.714, "beta": 109.96}, "sites": [["Bi", "4i", 0.3223, 0, 0.6485], ["Zn", "2a", 0, 0, 0], ["F", "4i", 0.1286, 0, 0.7573], ["F", "4i", 0.4107, 0, 0.1607], ["F", "8j", 0.1421, 0.1887, 0.2618]], "relaxed_in": "r²SCAN", "starting_structure": "a calculated one from the Alexandria database"}, "values": {"sites": {"Bi": {"Vzz_1e21_V_per_m2": -17.5, "asymmetry": 0.11, "Vzz_axis": "at 13° to its shortest bond (to F)", "isotope": "209Bi", "quadrupole_coupling_size_MHz": 178, "highest_NQR_line_MHz": 29.7}, "Zn": {"Vzz_1e21_V_per_m2": -3.49, "asymmetry": 0.18, "isotope": "67Zn", "quadrupole_coupling_size_MHz": 10.3, "highest_NQR_line_MHz": 3.07}, "F1": {"Vzz_1e21_V_per_m2": 12.9, "asymmetry": 0.1}, "F2": {"Vzz_1e21_V_per_m2": 6.64, "asymmetry": 0.68}, "F3": {"Vzz_1e21_V_per_m2": -6.89, "asymmetry": 0.84}}}, "ground_state": {"method": "r²SCAN", "program": "dft", "energy_above_hull_meV_per_atom": 25, "magnetic_order": "none"}, "notes_on_the_results": {"notes": ["By Löwdin's projections, Bi's p orbital along the axis of Vzz holds 0.42 electrons, and the two across it 0.41 each on average. These counts move charge from anions to cations, so they compare only between sites with like neighbours, and to about 0.03 electron. In our tests an imbalance of under 0.2 electron followed the gradient poorly.", "Where the asymmetry is near 1, Vzz's sign and axis say little."]}, "run_times": {"this_property": ["r²SCAN single point with electric field gradients (11 atoms, 256 k-points, 800 eV cutoff): 39 s on 4 vCPUs (AMD EPYC).", "r²SCAN single point (11 atoms, 256 k-points): 26 s on 4 vCPUs (AMD EPYC).", "Together these used 4.3 vCPU-minutes."]}}